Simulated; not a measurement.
{"formula": "CoNi6Sn", "space_group": "P-6m2", "property": "magnetic ground state among collinear orders", "method": {"name": "r²SCAN", "program": "dft", "known_error": "On metals of V to Ni other than oxides and halides in our tests, it told rightly whether a magnet has a net moment or is an antiferromagnet in 82 of 96, made strong magnets' net moments 14% too large on average, and gave moments to 13 of 22 that have no magnetic order. Its competing phases and elements may have used any of our builds. Put on one zero, their energies agreed within 0.13 meV per atom in nine of ten, but about one magnetic run in fifty ended in another state."}, "notes": ["The moments are spins alone, and a site's is that within a sphere whose radius is about 0.4 of its atom's shortest bond.", "A label such as Ni1 counts that element's sites, in the structure's order.", "The values with spin–orbit coupling rest on a further run, with no atom moved and the spins started along c. All the others leave it out.", "Moments that are too large can reverse the polarisation's sign, as they do in iron.", "r²SCAN puts the magnetic metals Cr, Fe and Co too low in energy beside many of their compounds, so one that has been made can seem unstable, most of all where that element is among its competing phases.", "In our tests r²SCAN made most magnetic metals' net moments too large, a few by over half. A weak moment can be several times too large, and even a large one may not be real."], "caution": "Some of these results are doubtful; see the notes after them.", "values": {"magnetic_order": "ferromagnetic", "kind_of_order_is_decided_in_this_method": true, "net_moment_μB_per_formula_unit": 5.02, "magnetisation_T": 0.63, "site_moments_μB": {"Co": 2.17, "Ni1": 0.57, "Ni2": 0.54}, "spin_polarisation_at_fermi_level_percent": -67, "with_spin_orbit": {"sizes_of_spin_moments_μB": {"Co": 2.18, "Ni": 0.56}, "net_spin_moment_μB_per_formula_unit": 5.08}, "without_it_on_the_same_k_points": {"sizes_of_spin_moments_μB": {"Co": 2.18, "Ni": 0.56}, "net_spin_moment_μB_per_formula_unit": 5.1}, "list_of_orders": [{"order": "parallel spins", "energy_meV_per_magnetic_atom": 0}, {"order": "spins opposed in none of the Co–Co pairs at 4.14 Å and 1/3 at 5.09 Å", "energy_meV_per_magnetic_atom": 11.7}, {"order": "spins opposed in none of the Co–Co pairs at 4.14 Å and 2/3 at 5.09 Å", "energy_meV_per_magnetic_atom": 22}, {"order": "spins opposed in all of the Co–Co pairs at 4.14 Å and none at 5.09 Å", "energy_meV_per_magnetic_atom": 24}]}, "structure": {"cell": {"a": 5.094, "c": 4.144}, "sites": [["Co", "1a", 0, 0, 0], ["Ni", "3j", 0.5093, 0.4907, 0], ["Ni", "3k", 0.8351, 0.1649, 0.5], ["Sn", "1d", "1/3", "2/3", 0.5]], "relaxed_in": "r²SCAN", "starting_structure": "a calculated one from the Open Quantum Materials Database"}, "ground_state": {"method": "r²SCAN", "program": "dft", "energy_above_hull_meV_per_atom": 85}, "notes_on_the_results": {"notes": ["By their coarse meshes of k-points, the list's energies can be several meV off.", "The polarisation is averaged over about 0.1 eV, and is negative since it favours the minority spin.", "This is the lowest state found from seven collinear starts. The list's distances and energies, per Co or Ni atom, are from rougher runs with fewer k-points, on the structure relaxed from parallel spins. With the two compared states relaxed and with the full k-points, the best other state of short period (spins opposed in none of the pairs at 4.14 Å and 2/3 at 5.09 Å) lies 19.4 meV per Co or Ni atom higher. An order that turns over less often, as with two layers up and two down, or unevenly, as with one spin in four, lies closer to parallel spins, at +11.3 meV per Co or Ni atom with the full k-points, but isn't counted as the best other state. The list leaves out further states, from +34 up."]}}